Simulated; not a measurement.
{"material": "amorphous SiO₂/largely crystalline HfO₂ with an oxide layer of 50% Tc and 50% Yb", "family": "dipole layers between amorphous silica and largely crystalline hafnia", "design": {"dopant": "Tc", "codopant": "Yb", "share": 50}, "added_cations_1e14_per_cm2": {"Tc": 3.63, "Yb": 3.63}, "method": "Learned potentials made this structure. NEP89 quenched the two films, and PET-MAD relaxed them, and then, with every mass set to 25 u, melted the middle of the stack at 5000 K, held it at 3200 K for 4.5 ps, cooled it to 1400 K in 9 ps and then to 100 K, and relaxed it. r²SCAN in VASP at 420 eV (PAW, Γ point, dipole correction) then relaxed it for up to 12 steps, towards 0.12 eV/Å. Atoms tagged 0 stayed where the potentials put them, and those tagged 2 moved as one body. A threshold shift is the vacuum step of a blank, which is the same stack with a layer of HfO₂, less this stack's. The learned potential is poor for open 4f shells, so it melted Lu in place of Yb, and only the DFT relaxation tells the two apart. There Yb is trivalent, with its 4f electrons held in the core, so their levels are left out of the gap. In trials with Tc alone, no chain of bonds joined the silica to the hafnia in 8 of 11 cells. The shift of such a cell is that of two separate faces with the oxide between them, and not of a bonded gate stack. Our DFT code has no PAW file of Eu, Gd or Yb with 4f in the core, so VASP calculated these cells. The undoped ones are our DFT code's.", "check_against_measurements": "This method missed its check: for six elements, differences between mean shifts were 0.32 V off, where 0.25 was allowed and predicting no change gives 0.44. That supports a large change's direction, and not its size. The other quantities are unchecked. No measured shift was compared for Tc. No measured shift was compared for Yb.", "limits": "There is no silicon channel, gate metal or fixed charge, and the layer was put at the interface by hand. The potentials have no explicit long-range electrostatics. PET-MAD's energies favour large dipoles more than r²SCAN's do, so it probably exaggerates differences between layers. The slab's free faces can set its gap. The melt's height is fixed by an assumed volume for each oxide, which the added thickness mostly repeats.", "note": "This is one small glass. Its step scatters from glass to glass by 0.6 to 1.2 V, depending on the layer, so only the mean of many is a prediction. A state's shares are of its weight inside VASP's PAW spheres, and another division would give other shares.", "zero_of_the_shifts": "The blank only adds HfO₂ to HfO₂, which should shift nothing, yet its vacuum step lies 0.26 ± 0.05 V from that of the stack with no layer, for an unknown cause. So the zero of these shifts is unsure by about that much, and those from the blank were mostly more negative than the measured ones.", "left_out_of_the_mean_because": "the gap was under 0.2 eV", "r2SCAN": {"vacuum_step_hafnia_less_silica_eV": -0.578, "slab_gap_eV": 0.16, "highest_filled_state_shares": {"Si": 0.0, "O": 0.92, "Hf": 0.05, "Yb": 0.02, "Tc": 0.01}, "lowest_empty_state_shares": {"Si": 0.02, "O": 0.38, "Hf": 0.0, "Yb": 0.0, "Tc": 0.6}, "threshold_shift_V": -1.287, "largest_force_left_eV_per_angstrom": 1.68, "dopants": {"Tc": {"effective_coordination_number": 4.19, "oxygen_bond_angstrom": 1.754, "share_of_its_oxygens_on_Si": 0.33, "share_of_its_oxygens_on_Hf": 0.28}, "Yb": {"effective_coordination_number": 4.48, "oxygen_bond_angstrom": 2.163, "share_of_its_oxygens_on_Si": 0.57, "share_of_its_oxygens_on_Hf": 0.21}}, "Si_O_Si_bridges": 38, "oxygens_on_one_Si": 20, "O_O_bonds": 0}, "structure_from_the_learned_potentials": {"cell_angstrom": [10.5, 10.5, 31.0], "elements": "Si O O O O Si O Si O O O O O O O O Si O O O O Si Si O Si Si Si Si O O O O O O O O O Si O O O Si Si O O O Si O Si Si Si Si O O Si O O O O O O O Si Si O O Si Si O Si O O O O O O O Hf O O O O O O Hf Hf Hf Hf Hf Hf Hf O O Hf Hf Hf Hf Hf Hf Hf Hf Hf Hf O O O O O Hf O O O Hf O O Hf O O O O O O O O O O O O O Hf O O Hf O O O O O Hf O O O O O O O Yb O O O O O O O Tc O Tc O O Tc Tc O O Yb Yb O O O Yb O O O", "tags": "0000011001100101111111111000100010000001101111100111010010010100111111102211121211121211122221211111122122122111212211122212221222112222111221121111111111111111111111111111", "positions_angstrom": [[9.438, 1.567, 7.437], [3.667, 6.087, 7.596], [10.252, 8.343, 5.816], [7.912, 2.169, 7.59], [0.241, 3.894, 8.718], [3.231, 6.958, 16.448], [9.325, 7.434, 16.025], [0.986, 3.529, 7.344], [6.335, 0.138, 7.351], [2.144, 3.6, 12.848], [4.764, 2.41, 11.554], [3.45, 8.221, 9.12], [4.907, 9.695, 5.459], [1.255, 2.174, 10.797], [9.073, 8.654, 8.316], [0.449, 2.827, 15.326], [10.2, 4.276, 15.578], [6.044, 9.571, 13.046], [2.971, 4.085, 10.462], [7.02, 1.089, 11.728], [2.418, 8.103, 15.624], [9.853, 9.247, 12.022], [7.258, 0.141, 13.052], [0.486, 4.749, 11.043], [0.23, 5.39, 9.57], [6.342, 1.71, 7.706], [2.511, 9.424, 8.529], [1.383, 8.343, 6.02], [6.049, 3.489, 15.044], [2.467, 2.821, 7.467], [5.47, 8.047, 7.4], [5.261, 2.635, 6.89], [7.317, 0.976, 14.464], [9.355, 0.16, 6.656], [1.267, 4.969, 6.67], [10.402, 2.577, 6.581], [9.43, 6.233, 9.056], [3.481, 10.419, 5.871], [10.253, 1.352, 8.831], [1.777, 10.328, 9.613], [5.568, 4.614, 10.284], [2.72, 5.62, 6.35], [5.672, 1.264, 10.816], [5.619, 6.874, 9.541], [5.955, 1.748, 9.302], [4.687, 7.768, 11.781], [1.647, 3.634, 11.347], [7.583, 8.795, 6.071], [6.082, 9.27, 6.536], [4.398, 3.931, 11.194], [4.657, 9.38, 12.197], [9.898, 7.717, 9.413], [2.229, 6.995, 5.586], [8.66, 9.842, 12.992], [9.071, 9.065, 6.727], [2.196, 9.582, 5.301], [0.64, 0.114, 20.043], [1.453, 8.596, 7.626], [3.56, 4.339, 5.683], [9.324, 8.326, 10.784], [3.37, 10.364, 7.512], [0.942, 6.963, 9.627], [4.518, 7.212, 8.408], [3.714, 2.834, 6.37], [10.359, 0.111, 11.292], [8.698, 4.087, 14.913], [8.009, 6.976, 16.746], [7.276, 4.278, 15.715], [4.86, 10.349, 10.874], [0.633, 0.877, 10.118], [4.57, 5.133, 12.364], [3.457, 1.497, 5.44], [0.24, 9.803, 23.672], [3.744, 2.029, 23.881], [4.964, 2.446, 17.58], [6.975, 3.636, 19.85], [8.356, 9.226, 19.724], [7.243, 0.556, 25.261], [8.236, 6.385, 18.288], [7.238, 9.802, 23.674], [3.685, 1.851, 15.112], [3.712, 6.416, 20.937], [5.413, 3.581, 21.942], [5.49, 6.963, 25.692], [5.56, 2.008, 20.431], [3.742, 0.555, 25.26], [8.689, 4.199, 18.589], [7.344, 4.611, 21.547], [0.147, 9.427, 21.557], [1.991, 8.394, 24.157], [8.992, 3.147, 24.177], [8.989, 4.521, 25.646], [1.992, 1.706, 25.696], [5.59, 1.588, 15.601], [5.491, 8.393, 24.157], [7.343, 10.008, 21.525], [2.156, 7.049, 19.828], [9.238, 0.763, 19.381], [3.424, 4.605, 21.571], [0.159, 3.819, 21.216], [3.961, 9.788, 21.526], [7.24, 5.813, 25.271], [3.74, 5.814, 25.271], [1.564, 5.171, 20.551], [8.99, 6.962, 25.692], [5.49, 9.768, 25.624], [5.507, 9.22, 18.903], [1.989, 4.521, 25.646], [5.492, 3.145, 24.178], [7.15, 8.388, 16.896], [5.559, 8.716, 21.94], [9.151, 0.409, 21.635], [0.24, 5.812, 25.27], [1.963, 3.211, 22.06], [3.739, 4.553, 23.692], [0.242, 0.556, 25.26], [7.216, 0.986, 19.962], [4.627, 7.78, 16.852], [3.922, 3.546, 19.848], [0.24, 4.554, 23.69], [5.491, 4.521, 25.645], [7.241, 4.555, 23.691], [3.649, 10.312, 17.472], [0.241, 2.031, 23.881], [8.994, 9.766, 25.625], [1.99, 6.962, 25.69], [0.668, 10.18, 15.09], [3.741, 7.277, 23.875], [0.24, 7.276, 23.873], [8.991, 8.392, 24.157], [1.906, 1.57, 18.398], [8.911, 3.397, 22.134], [1.993, 3.145, 24.177], [8.992, 1.705, 25.699], [7.241, 7.276, 23.874], [7.243, 2.031, 23.882], [9.874, 2.779, 19.638], [10.021, 4.501, 17.182], [8.692, 7.278, 20.158], [5.494, 1.706, 25.699], [1.992, 9.768, 25.625], [2.072, 8.852, 22.081], [8.884, 8.372, 22.055], [3.736, 9.802, 23.672], [2.957, 9.01, 19.781], [5.0, 9.982, 15.516], [0.478, 7.7, 14.838], [2.596, 3.864, 17.254], [9.284, 5.216, 20.414], [7.129, 6.469, 21.061], [7.169, 6.383, 11.927], [1.17, 9.518, 17.806], [7.1, 5.89, 15.946], [7.472, 3.568, 17.168], [5.658, 6.259, 11.299], [3.368, 9.742, 13.032], [5.63, 9.312, 17.208], [5.635, 0.742, 21.938], [0.304, 8.357, 12.91], [2.318, 10.447, 18.62], [4.062, 3.834, 18.085], [4.98, 5.206, 17.85], [0.254, 7.723, 20.285], [2.479, 3.873, 14.83], [9.709, 1.037, 15.465], [3.882, 0.817, 20.134], [0.666, 5.394, 14.926], [3.434, 5.648, 15.566], [2.807, 10.233, 14.956], [9.308, 0.869, 17.469], [2.516, 6.698, 17.933], [6.398, 0.439, 17.209]]}, "structure_after_r2SCAN": {"cell_angstrom": [10.5, 10.5, 31.0], "elements": "Si O O O O Si O Si O O O O O O O O Si O O O O Si Si O Si Si Si Si O O O O O O O O O Si O O O Si Si O O O Si O Si Si Si Si O O Si O O O O O O O Si Si O O Si Si O Si O O O O O O O Hf O O O O O O Hf Hf Hf Hf Hf Hf Hf O O Hf Hf Hf Hf Hf Hf Hf Hf Hf Hf O O O O O Hf O O O Hf O O Hf O O O O O O O O O O O O O Hf O O Hf O O O O O Hf O O O O O O O Yb O O O O O O O Tc O Tc O O Tc Tc O O Yb Yb O O O Yb O O O", "tags": "0000011001100101111111111000100010000001101111100111010010010100111111102211121211121211122221211111122122122111212211122212221222112222111221121111111111111111111111111111", "positions_angstrom": [[9.438, 1.567, 7.437], [3.667, 6.087, 7.596], [10.252, 8.343, 5.816], [7.912, 2.169, 7.59], [0.241, 3.894, 8.718], [3.199, 7.057, 16.44], [9.297, 7.463, 15.996], [0.986, 3.529, 7.344], [6.335, 0.138, 7.351], [2.19, 3.629, 12.833], [4.797, 2.378, 11.552], [3.45, 8.221, 9.12], [4.907, 9.695, 5.459], [1.292, 2.184, 10.779], [9.073, 8.654, 8.316], [0.448, 2.908, 15.393], [10.17, 4.351, 15.608], [6.07, 9.54, 13.029], [2.997, 4.088, 10.45], [7.047, 1.054, 11.718], [2.378, 8.214, 15.635], [9.886, 9.27, 12.019], [7.28, 0.122, 13.061], [0.506, 4.754, 11.035], [0.231, 5.387, 9.564], [6.342, 1.71, 7.706], [2.511, 9.424, 8.529], [1.383, 8.343, 6.02], [6.051, 3.517, 14.961], [2.467, 2.821, 7.467], [5.47, 8.047, 7.4], [5.261, 2.635, 6.89], [7.311, 0.988, 14.439], [9.355, 0.16, 6.656], [1.267, 4.969, 6.67], [10.402, 2.577, 6.581], [9.43, 6.233, 9.056], [3.481, 10.419, 5.871], [10.253, 1.352, 8.831], [1.769, 10.322, 9.612], [5.56, 4.624, 10.272], [2.72, 5.62, 6.35], [5.707, 1.232, 10.808], [5.618, 6.863, 9.566], [5.956, 1.74, 9.301], [4.666, 7.764, 11.798], [1.668, 3.643, 11.343], [7.583, 8.795, 6.071], [6.082, 9.27, 6.536], [4.418, 3.882, 11.176], [4.665, 9.414, 12.227], [9.909, 7.718, 9.407], [2.229, 6.995, 5.586], [8.672, 9.814, 12.983], [9.071, 9.065, 6.727], [2.196, 9.582, 5.301], [0.528, 0.231, 19.983], [1.453, 8.596, 7.626], [3.56, 4.339, 5.683], [9.362, 8.348, 10.775], [3.37, 10.364, 7.512], [0.957, 6.954, 9.61], [4.518, 7.212, 8.408], [3.714, 2.834, 6.37], [10.359, 0.151, 11.3], [8.692, 4.106, 14.904], [7.951, 7.043, 16.691], [7.249, 4.324, 15.673], [4.88, 10.322, 10.87], [0.64, 0.89, 10.116], [4.64, 5.087, 12.367], [3.457, 1.497, 5.44], [0.122, 9.982, 23.613], [3.626, 2.208, 23.821], [4.897, 2.528, 17.499], [6.878, 3.765, 19.818], [8.288, 9.351, 19.668], [7.125, 0.735, 25.202], [8.128, 6.5, 18.249], [7.121, 9.981, 23.615], [3.645, 1.929, 15.087], [3.602, 6.552, 20.919], [5.307, 3.734, 21.9], [5.373, 7.142, 25.633], [5.479, 2.13, 20.426], [3.624, 0.734, 25.201], [8.579, 4.323, 18.579], [7.228, 4.761, 21.508], [0.044, 9.561, 21.503], [1.873, 8.573, 24.098], [8.874, 3.326, 24.117], [8.872, 4.7, 25.587], [1.875, 1.885, 25.637], [5.552, 1.651, 15.566], [5.374, 8.572, 24.097], [7.235, 10.147, 21.484], [2.061, 7.176, 19.81], [9.136, 0.875, 19.347], [3.317, 4.742, 21.525], [0.043, 3.973, 21.169], [3.857, 9.936, 21.49], [7.123, 5.992, 25.212], [3.623, 5.992, 25.212], [1.473, 5.304, 20.481], [8.873, 7.141, 25.633], [5.372, 9.946, 25.564], [5.476, 9.246, 18.819], [1.871, 4.7, 25.586], [5.374, 3.324, 24.118], [7.123, 8.486, 16.751], [5.44, 8.869, 21.886], [9.04, 0.534, 21.57], [0.123, 5.991, 25.211], [1.844, 3.382, 22.017], [3.621, 4.732, 23.632], [0.124, 0.735, 25.201], [7.104, 1.094, 19.927], [4.61, 7.872, 16.763], [3.85, 3.67, 19.807], [0.122, 4.733, 23.631], [5.373, 4.7, 25.586], [7.124, 4.734, 23.631], [3.606, 10.404, 17.424], [0.124, 2.21, 23.822], [8.876, 9.945, 25.566], [1.872, 7.141, 25.631], [0.598, 10.217, 15.006], [3.624, 7.456, 23.816], [0.122, 7.455, 23.814], [8.874, 8.571, 24.098], [1.883, 1.692, 18.362], [8.803, 3.568, 22.085], [1.875, 3.324, 24.118], [8.874, 1.884, 25.639], [7.123, 7.455, 23.815], [7.125, 2.21, 23.823], [9.748, 2.906, 19.608], [9.934, 4.632, 17.19], [8.609, 7.418, 20.12], [5.376, 1.885, 25.64], [1.874, 9.947, 25.566], [1.964, 8.992, 22.019], [8.781, 8.517, 22.0], [3.619, 9.98, 23.613], [2.878, 9.146, 19.735], [4.965, 10.092, 15.437], [0.457, 7.782, 14.841], [2.539, 3.96, 17.21], [9.193, 5.36, 20.365], [7.052, 6.612, 21.02], [7.1, 6.433, 11.904], [1.111, 9.664, 17.739], [7.072, 5.945, 15.868], [7.395, 3.642, 17.142], [5.581, 6.283, 11.309], [3.366, 9.756, 13.036], [5.614, 9.381, 17.142], [5.542, 0.882, 21.922], [0.373, 8.394, 12.876], [2.266, 10.559, 18.56], [4.0, 3.892, 18.044], [4.882, 5.265, 17.747], [0.167, 7.848, 20.25], [2.423, 3.947, 14.855], [9.692, 1.12, 15.444], [3.822, 0.941, 20.085], [0.651, 5.447, 14.927], [3.386, 5.756, 15.526], [2.771, 10.319, 14.967], [9.242, 0.974, 17.429], [2.5, 6.807, 17.923], [6.34, 0.523, 17.171]]}, "run_times": ["melt and quench of 2 cells with the learned potential PET-MAD, 64 runs (172 atoms): 3,918 to 6,129 s each on 4 vCPUs (AMD EPYC).", "r²SCAN relaxation in VASP, 125 runs (172 atoms): 1,512 to 23,569 s each on 16 vCPUs (AMD EPYC, Intel Xeon).", "HSE06 single point in VASP, 4 runs (172 atoms): 1,584 to 2,868 s each on 16 vCPUs (AMD EPYC).", "r²SCAN relaxation in VASP, with no result as it passed its time limit, 2 runs: 24,004 s each on 16 vCPUs (AMD EPYC)."]}